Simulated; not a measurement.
{"formula": "Li2CaMoCl8", "space_group": "P-1", "property": "magnetic ordering temperature, exchange couplings and magnons", "method": {"name": "r²SCAN+U+rVV10 (U = 2.7 eV on Mo) fit to collinear orders' energies, with a classical Monte Carlo", "program": "The DFT code and UppASD 6.0.2", "known_error": "On oxides and fluorides with a U it was mostly too low, and came within a quarter of the measured ordering temperature for 7 of 9 in our first test but only 1 of 11 in a second, where it gave 0.1 to 2 times the measured one, and it was far too high for a ferromagnetic iodide."}, "notes": ["These values belong to the calculated collinear order, which may well not be the real one, and another order would have others.", "The couplings are from the energies of collinear orders, with the relaxed crystal held. 14 runs were made, in cells of up to 24 atoms. The k-meshes have 16 to 20 points.", "The magnons are from linear spin-wave theory without anisotropy.", "The Curie–Weiss temperature is much rougher than an ordering temperature, and can have the wrong sign where couplings compete.", "A coupling's neighbours are the number of such pairs that an atom of its first site has, on average.", "With the same couplings, quantum spins S would have mean-field and Curie–Weiss temperatures (S + 1)/S times as large as these classical ones.", "With a U the couplings and magnons may still be too strong. Classical spins order too low, which can hide that in the temperature.", "The remaining notes are on the crystal's structure and ground state.", "r²SCAN+U+rVV10 can choose the wrong magnetic order, or give one to a crystal that really has none."], "caution": "The crystal's structure or ground state is in some doubt; see the notes after the results.", "structure": {"cell": {"a": 6.226, "b": 6.332, "c": 7.81, "alpha": 71.91, "beta": 89.01, "gamma": 78.59}, "sites": [["Li", "2i", 0.4545, 0.3474, 0.1854], ["Ca", "1a", 0, 0, 0], ["Mo", "1b", 0, 0, 0.5], ["Cl", "2i", 0.0893, 0.2586, 0.2114], ["Cl", "2i", 0.1222, 0.2242, 0.6586], ["Cl", "2i", 0.3569, 0.7755, 0.5277], ["Cl", "2i", 0.401, 0.7398, 0.0665]], "relaxed_in": "r²SCAN+U+rVV10 (U = 2.7 eV on Mo)", "starting_structure": "a calculated one from the Alexandria database"}, "values": {"neel_temperature_K": 9.0, "mean_field_temperature_K": 14, "curie_weiss_temperature_K": 11, "model_keeps_the_order": true, "magnon_bandwidth_meV": 6.8, "fastest_magnon_speed_km_per_s": 0.81, "slowest_magnon_speed_km_per_s": 0.38, "mean_spins_with_what_they_induce_μB": {"Mo": 2.0}, "chief_couplings": [{"pair": "Mo–Mo", "distance_Å": 6.23, "neighbours": 2, "spins": "parallel", "J_meV": 0.91}, {"pair": "Mo–Mo", "distance_Å": 6.33, "neighbours": 2, "spins": "parallel", "J_meV": 0.69}, {"pair": "Mo–Mo", "distance_Å": 7.81, "neighbours": 2, "spins": "opposed", "J_meV": -0.2}, {"pair": "Mo–Mo", "distance_Å": 8.39, "neighbours": 2, "spins": "opposed", "J_meV": 0.02}]}, "ground_state": {"method": "r²SCAN+U+rVV10", "program": "dft", "energy_above_hull_meV_per_atom": 40, "magnetic_order": "antiferromagnetic", "kind_of_order_is_decided_in_this_method": false}, "notes_on_the_results": {"notes": ["They are fitted to E = −Σ J e·e over pairs of unit vectors, so a positive J favours parallel spins. There are 5 couplings, out to 8.4 Å, which take in those of longer bonds. Of the couplings, 1 is too small to tell from none, and taken as none. The fit misses the energies by 0.02 meV per spin, where those energies span 3.6 meV per spin.", "All of one atom's couplings add up to: Mo +3.57 meV. In such a sum each counts as positive where it favours this order. In the model, parallel spins lie 0.36 meV per spin above this order, with the structure held.", "In the model this order is stable against every small turn, so no spiral, canting or other order lies lower.", "The remaining notes are on the crystal's structure and ground state.", "The magnetic order is undecided, since the lowest states are too close to rank with confidence.", "The gap depends on the order: in r²SCAN+U+rVV10 and on the same k-points, another state, with a net moment of 2.0 μB per formula unit, has a gap that is 0.07 eV narrower.", "The gap in r²SCAN+U+rVV10 may be too narrow, but a U on Mo or W can also open a gap in a crystal that is really a metal."]}, "run_times": {"this_property": ["r²SCAN+U+rVV10 single point, 14 runs (24 atoms, spin-polarised): from 14 s (18 k-points) to 26 s (20 k-points) on 16 vCPUs (Intel Xeon), summing to 4.1 min.", "UppASD, classical Heisenberg Monte Carlo temperature scan with the model's ground state and spin waves (2 spins and 8 couplings per cell, supercells of some thousands of spins): 13 s on 16 vCPUs (Intel Xeon).", "Together these used 69 vCPU-minutes."]}}